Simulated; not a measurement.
{"formula": "Cs2NbBr5Cl", "space_group": "I4mm", "property": "band gap", "method": {"name": "HSE06, without phonons or spin–orbit coupling", "program": "dft", "known_error": "In our one test on a magnet of a 4d or 5d metal HSE06's gap was about 2 eV wider than the measured one, and in 44 magnetic insulators of 3d metals it missed by 0.7 eV on average."}, "notes": ["Whether the gap is direct is judged in the zone of the magnetic cell, which is twice as large as the crystal's primitive cell and folds its bands.", "An atomic sphere holds only a third to three quarters of a 4d or 5d ion's spin.", "The remaining notes are on the crystal's structure and ground state.", "r²SCAN+rVV10 can choose the wrong magnetic order, or give one to a crystal that really has none."], "structure": {"cell": {"a": 7.674, "c": 10.243}, "sites": [["Cs", "4b", 0, 0.5, 0], ["Nb", "2a", 0, 0, 0.2481], ["Br", "2a", 0, 0, 0.4971], ["Br", "8c", 0.2402, 0.2402, 0.2501], ["Cl", "2a", 0, 0, 0.0158]], "relaxed_in": "r²SCAN+rVV10", "starting_structure": "a calculated one from the Alexandria database"}, "values": {"band_gap_eV": 1.52, "gap_type": "direct", "least_direct_gap_eV": 1.52, "sizes_of_the_largest_moments_within_atomic_spheres_μB": {"Nb": 0.63}}, "ground_state": {"method": "r²SCAN+rVV10", "program": "dft", "energy_above_hull_meV_per_atom": 0, "band_gap_eV": 0.42, "magnetic_order": "antiferromagnetic"}, "run_times": {"this_property": ["HSE06 single point with band energies (18 atoms, 16 k-points, bands at 4 k-points, spin-polarised): 36 s on 32 vCPUs (AMD EPYC)."]}}